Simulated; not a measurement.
{"formula": "Ba4CdIn", "space_group": "P4/mmm", "property": "plasma frequency and Fermi velocity", "method": {"name": "r²SCAN", "program": "The DFT code and BoltzTraP2 26.3.1", "known_error": "In our tests on 28 metals, its plasma frequencies missed the measured ones by 13% in the median and were mostly too high, most of all in the magnets Fe and FeSn, at 1.7 and 2.6 times the measured."}, "notes": ["BoltzTraP2 interpolated the bands from 198 irreducible k-points. The sums over the Fermi surface are at 300 K, without spin–orbit coupling. The plasma frequency is Drude's, unscreened. All electrons are taken to have one mean free path λ, which isn't calculated. Correlations that make electrons heavier are left out.", "These are the figures of the magnetic order that is given, and can change much with that order."], "caution": "The crystal's structure or ground state is in some doubt; see the notes after the results.", "structure": {"cell": {"a": 4.285, "c": 15.685}, "sites": [["Ba", "2g", 0, 0, 0.3718], ["Ba", "2h", 0.5, 0.5, 0.1278], ["Cd", "1a", 0, 0, 0], ["In", "1d", 0.5, 0.5, 0.5]], "relaxed_in": "r²SCAN", "starting_structure": "a calculated one from the Open Quantum Materials Database"}, "values": {"plasma_frequency_eV": 2.62, "rms_fermi_velocity_1e5_m_per_s": 4.47, "resistivity_times_mean_free_path_1e-16_ohm_m2": 33.6, "lowest_plasma_frequency_eV": 1.26, "highest_plasma_frequency_eV": 3.08, "resistivity_times_mean_free_path_along_best_axis_1e-16_ohm_m2": 24.7, "resistivity_times_mean_free_path_along_worst_axis_1e-16_ohm_m2": 123, "spin_polarisation_of_current_percent": -10}, "ground_state": {"method": "r²SCAN", "program": "dft", "energy_above_hull_meV_per_atom": 14, "magnetic_order": "ferromagnetic", "kind_of_order_is_decided_in_this_method": false}, "notes_on_the_results": {"notes": ["The plasma frequency is 3.08 eV in the ab plane and 1.26 along c, with a root mean square of 2.62.", "The resistivity times λ is 24.7 × 10⁻¹⁶ Ω m² in the ab plane and 123 along c, with a harmonic mean of 33.6.", "The mean plasma frequency is 1.76 eV for the majority spin and 1.94 eV for the minority spin, which add in squares. In these sums the two spins have 0.31 and 0.32 states per eV and atom, with root-mean-square velocities of 4.28 and 4.65 × 10⁵ m/s. With one relaxation time, the current's spin polarisation is 10%, in favour of the minority spin.", "The remaining notes are on the crystal's structure and ground state.", "The magnetic order is undecided, since no order with opposed spins was tried. DFT often gives a metal weak moments that the real one lacks, so this one's may not be real."]}, "run_times": {"this_property": ["r²SCAN single point with band energies, 5 runs (6 atoms, 288 k-points, spin-polarised): from 13 s (bands at 40 k-points) to 23 s (bands at 320 k-points) on 16 vCPUs (AMD EPYC), summing to 91 s.", "BoltzTraP2, band interpolation and Boltzmann transport, 3 runs (6 atoms): from 4 s (11 bands, 40 irreducible k-points) to 5 s (12 bands, 198 irreducible k-points) on 4 vCPUs (AMD EPYC), summing to 14 s.", "Together these used 25 vCPU-minutes."]}}